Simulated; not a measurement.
{"formula": "Y2SeS", "space_group": "R-3m", "property": "plasma frequency and Fermi velocity", "method": {"name": "r²SCAN", "program": "The DFT code and BoltzTraP2 26.3.1", "known_error": "In our tests on 28 metals, its plasma frequencies missed the measured ones by 13% in the median and were mostly too high, most of all in the magnets Fe and FeSn, at 1.7 and 2.6 times the measured."}, "notes": ["BoltzTraP2 interpolated the bands from 266 irreducible k-points. The sums over the Fermi surface are at 300 K, without spin–orbit coupling. The plasma frequency is Drude's, unscreened. All electrons are taken to have one mean free path λ, which isn't calculated. Correlations that make electrons heavier are left out."], "caution": "The crystal's structure or ground state is in some doubt; see the notes after the results.", "structure": {"cell": {"a": 3.979, "c": 19.748}, "sites": [["Y", "6c", 0, 0, 0.2408], ["Se", "3a", 0, 0, 0], ["S", "3b", 0, 0, 0.5]], "relaxed_in": "r²SCAN", "starting_structure": "a calculated one from the Alexandria database"}, "values": {"plasma_frequency_eV": 3.96, "rms_fermi_velocity_1e5_m_per_s": 6.5, "resistivity_times_mean_free_path_1e-16_ohm_m2": 21.9, "lowest_plasma_frequency_eV": 2.7, "highest_plasma_frequency_eV": 4.46, "resistivity_times_mean_free_path_along_best_axis_1e-16_ohm_m2": 17.8, "resistivity_times_mean_free_path_along_worst_axis_1e-16_ohm_m2": 40.5}, "ground_state": {"method": "r²SCAN", "program": "dft", "energy_above_hull_meV_per_atom": 0, "magnetic_order": "none"}, "notes_on_the_results": {"notes": ["The plasma frequency is 4.46 eV in the ab plane and 2.70 along c, with a root mean square of 3.96. On their own k-mesh, these sums have 0.32 states per eV and atom at the Fermi level.", "The resistivity times λ is 17.8 × 10⁻¹⁶ Ω m² in the ab plane and 40.5 along c, with a harmonic mean of 21.9.", "The remaining notes are on the crystal's structure and ground state.", "Learned potentials relaxed some other structures of this formula and put them higher, and DFT didn't calculate them, so one may still be lower."]}, "run_times": {"this_property": ["r²SCAN single point with band energies, 3 runs (4 atoms, 500 k-points): from 9 s (bands at 98 k-points) to 11 s (bands at 320 k-points) on 4 vCPUs (AMD EPYC), summing to 30 s.", "BoltzTraP2, band interpolation and Boltzmann transport, 2 runs (4 atoms, 3 bands): 6 s (266 irreducible k-points) and 7 s (98 irreducible k-points) on 4 vCPUs (AMD EPYC).", "Together these used 2.9 vCPU-minutes."]}}